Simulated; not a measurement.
{"formula": "LiGaSi2O6", "space_group": "C2/c", "property": "surface energy and band edges", "of": {"face": "(1 0 0)", "terminations": ["O, with O at 0.09 Å and Si at 0.62 Å beneath it as cut", "O, with LiGa at 1.02 Å beneath it as cut"]}, "method": {"name": "r²SCAN on a slab, with HSE06 for the band edges that are marked so", "program": "dft", "known_error": "In our tests on ten faces, ionisation energies were on average 0.4 eV off in HSE06 and 0.8 in r²SCAN, and up to 1.1 and 1.7 too low (MgO), and seven faces' affinities 0.3 and 0.4 eV off on average, and up to 0.9 and 1.2; the surface energy is untested."}, "notes": ["The band edges are the crystal's own, and leave out the face's states in the gap, which either side may hold.", "The cut parts a slightly buckled plane of atoms, and a face that ends in the whole plane can have very different values.", "The cut breaks 4.4 Ga–O (1.90 Å), 4.4 Li–O (2.15 Å) and 4.4 Si–O (1.65 Å) bonds per nm², besides 4.4 Li–O (2.55 Å) contacts, for the two new faces together.", "The slab's two sides differ, so its energy and stress are their means, and any pair of numbers is in the order of the terminations.", "The slab is bare and stoichiometric. A learned potential (PET-OMat) chose its cut and starting positions, from which r²SCAN relaxed it, with its middle held. A reconstruction may have been missed.", "The remaining notes are on the crystal's structure and ground state.", "The gap in r²SCAN is typically 20 to 30% too narrow, by our tests."], "caution": "Some of these results are doubtful; see the notes after them.", "structure": {"cell": {"a": 9.563, "b": 8.594, "c": 5.274, "beta": 110.34}, "sites": [["Li", "4e", 0, 0.243, 0.25], ["Ga", "4e", 0, 0.5987, 0.25], ["Si", "8f", 0.2026, 0.0912, 0.7383], ["O", "8f", 0.114, 0.4159, 0.1444], ["O", "8f", 0.133, 0.2616, 0.6707], ["O", "8f", 0.1432, -0.0034, 0.4537]], "relaxed_in": "r²SCAN", "starting_structure": "a measured one from the Crystallography Open Database", "slab": {"atoms": 100, "thickness_A": 22.4, "surface_cell": {"a": 5.27, "b": 8.59, "gamma": 90.0}}}, "values": {"mean_surface_energy_J_per_m2": 1.02, "ionisation_energy_eV": [9.26, 8.41], "electron_affinity_eV": [3.88, 3.02], "ionisation_energy_hse06_eV": [10.14, 9.22], "electron_affinity_hse06_eV": [3.62, 2.7], "filled_surface_states_above_valence_top_eV": 1.02, "mean_tensile_surface_stress_averaged_over_directions_N_per_m": -0.4, "outer_atoms_move_out_from_slab_middle_A": [{"O": 0.07}, {"O": -0.09}]}, "ground_state": {"method": "r²SCAN", "program": "dft", "energy_above_hull_meV_per_atom": 13, "magnetic_order": "none"}, "notes_on_the_results": {"notes": ["Relaxing forms new Si–O bonds of 1.62 Å in place of severed ones.", "It moves O atoms by up to 2.6 Å, so the values are of a face that has rearranged, and may no longer end as it was cut.", "The surface stress isn't converged with thickness: a thinner slab gives -0.2 N/m."]}, "run_times": {"this_property": ["The learned potential PET-OMat, first guess at the structure, which DFT may not use (20 atoms): 9 s on 4 vCPUs (AMD EPYC).", "The learned potential PET-OMat, screening and relaxations of candidate slabs, 4 runs: from 4.4 min (at most 128 atoms, 1 face) to 11 min (at most 128 atoms, 14 faces) on 16 vCPUs, summing to 26 min.", "r²SCAN relaxation in a fixed cell, 7 runs (cell with vacuum): from 10 s (40 atoms, 12 k-points, 5 steps) to 68 s (100 atoms, 8 k-points, 11 steps) on 16 vCPUs (AMD EPYC), summing to 3.9 min.", "r²SCAN single point, 9 runs (cell with vacuum): from 13 s (60 atoms, 6 k-points) to 43 s (100 atoms, 12 k-points) on 16 vCPUs (AMD EPYC), summing to 3.5 min.", "r²SCAN single point, 4 runs: from 10 s (20 atoms, 4×4×4 k-mesh) to 18 s (40 atoms, 6 k-points, cell with vacuum) on 4 vCPUs (AMD EPYC), summing to 54 s.", "r²SCAN single point with band energies, 3 runs (cell with vacuum): from 32 s (60 atoms, 16 k-points, bands at 29 k-points) to 2.1 min (100 atoms, 12 k-points, bands at 22 k-points) on 16 vCPUs (AMD EPYC), summing to 3.8 min.", "r²SCAN single point with band energies, 2 runs (20 atoms, bands at 1 k-point): 8 s (30 k-points) and 9 s (36 k-points) on 4 vCPUs (AMD EPYC).", "HSE06 single point with band energies (20 atoms, 30 k-points, bands at 1 k-point): 13 s on 16 vCPUs (AMD EPYC).", "HSE06 single point, 2 runs (6 k-points, cell with vacuum): 36 s (40 atoms) and 66 s (60 atoms) on 16 vCPUs (AMD EPYC).", "Together these used 10 vCPU-hours.", "These runs were for 4 cuts of its faces together."]}}